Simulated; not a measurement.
{"formula": "IrCu5Zn6", "space_group": "Cmmm", "property": "Mössbauer parameters", "of": {"nucleus": "193Ir"}, "method": {"name": "r²SCAN", "program": "dft", "known_error": "These runs use's own PAW data, which differ from the ground state's."}, "notes": ["Spin–orbit coupling is left out, which can move the gradients at and beside Ir. In our tests it moved some heavy elements' by next to nothing, and Bi's in Bi₂Se₃ by over half."], "values": {"sites": {"Ir": {"isomer_shift_mm_per_s": -0.54, "quadrupole_splitting_mm_per_s": -0.75, "Vzz_1e21_V_per_m2": -4.87, "asymmetry": 0.04, "Vzz_axis": "along b"}}}, "structure": {"cell": {"a": 3.772, "b": 11.374, "c": 7.104}, "sites": [["Ir", "2a", 0, 0, 0], ["Cu", "2d", 0, 0, 0.5], ["Cu", "4i", 0, 0.3295, 0], ["Cu", "4j", 0, 0.33, 0.5], ["Zn", "4l", 0, 0.5, 0.2542], ["Zn", "8n", 0, 0.1664, 0.2522]], "relaxed_in": "r²SCAN", "starting_structure": "a calculated one from the Alexandria database"}, "ground_state": {"method": "r²SCAN", "program": "dft", "energy_above_hull_meV_per_atom": 33, "magnetic_order": "none"}, "notes_on_the_results": {"notes": ["The parameters are for atoms at rest. Velocities are for the γ ray of 73 keV. The splitting has the sign of eQVzz, for the ground level's tabulated quadrupole moment Q of +751 mb (Stone, IAEA, INDC(NDS)-0833, 2021).", "At Ir, a coarser mesh of k-points changes the quadrupole splitting by 0.06 mm/s.", "By Löwdin's projections in the DFT code, Ir's d orbitals hold 8.61 electrons, and dxy + dx²−y² − (dxz + dyz)/2 − dz² is +0.01, with z along the axis of Vzz. These counts move charge from anions to cations, so they compare only between sites with like neighbours, and to about 0.03 electron. A positive imbalance makes Vzz more positive, but uneven p orbitals, which aren't counted, often outweigh it.", "The isomer shift is against Ir metal, from the density at the nucleus by a straight line that is fitted to the measured shifts of 7 sites. So few sites make the known error itself unsure, and five of them are complex ions, which we calculated in salts of our own choice."]}, "run_times": {"this_property": ["r²SCAN single point with electric field gradients (12 atoms, 1,152 k-points): 36 s on 4 vCPUs (Intel Xeon).", "r²SCAN single point with electric field gradients on a coarser k-mesh as a check (12 atoms, 540 k-points): 45 s on 4 vCPUs (Intel Xeon).", "r²SCAN single point (12 atoms, 540 k-points): 55 s on 4 vCPUs (AMD EPYC).", "Together these used 9.1 vCPU-minutes."]}}